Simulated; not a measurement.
{"formula": "In2HfF6", "space_group": "P-3m1", "property": "electronic permittivity and Born charges", "method": {"name": "HSE06 perturbation theory, with the ions held, on the structure from r²SCAN+rVV10", "program": "dft", "known_error": "In our tests of HSE06 on 19 crystals without moments, the electronic permittivity was typically 2% from the measured one, and at worst 35% too low."}, "notes": ["The indices and the reflectance, at normal incidence, hold well below the gap and above the vibrations, and the polarisability is by Clausius and Mossotti's relation. A single permittivity is a mean over directions, and the single index and the reflectance follow from the mean electronic permittivity. The principal indices are listed lowest first, and the birefringence is their spread.", "Tensors have x along a and y in the plane of a and b, and a Born tensor is that of the atom at its site's listed position, with a row for each direction of the field.", "The structure's stability wasn't tested in HSE06.", "The values leave out spin–orbit coupling."], "caution": "Some of these results are doubtful; see the notes after them.", "values": {"electronic_permittivity": 3.65, "refractive_index": 1.91, "principal_refractive_indices": [1.607, 2.046, 2.046], "birefringence": 0.439, "reflectance_below_the_gap": 0.098, "electronic_polarisability_Å3_per_formula_unit": 20.2, "electronic_permittivity_tensor": [[4.19, 0, 0], [0, 4.19, 0], [0, 0, 2.58]], "born_charges_e": [{"site": "In", "mean": 1.83, "tensor": [[1.64, 0, 0], [0, 1.64, 0], [0, 0, 2.23]]}, {"site": "Hf", "mean": 5.49, "tensor": [[5.42, 0, 0], [0, 5.42, 0], [0, 0, 5.64]]}, {"site": "F", "mean": -1.53, "tensor": [[-1.81, 0.64, -1.34], [0.64, -1.08, 0.78], [-1.0, 0.58, -1.68]]}]}, "structure": {"cell": {"a": 5.722, "c": 6.369}, "sites": [["In", "2d", "1/3", "2/3", 0.4284], ["Hf", "1a", 0, 0, 0], ["F", "6i", 0.1637, 0.8363, 0.1833]], "relaxed_in": "r²SCAN+rVV10", "starting_structure": "a calculated one, made by putting other elements into a structure from the Materials Project or the Crystallography Open Database and relaxing it with the learned potential PET-OMat"}, "ground_state": {"method": "r²SCAN+rVV10", "program": "dft", "energy_above_hull_meV_per_atom": 66, "magnetic_order": "none"}, "notes_on_the_results": {"notes": ["Where the gap without exact exchange is narrow or closed, as it is here, HSE06's electronic permittivity can be far off.", "The remaining notes are on the crystal's structure and ground state.", "At its size, the gap in r²SCAN+rVV10 is typically 20 to 40% too narrow, by our tests, and can be under half the real one."]}, "run_times": {"this_property": ["HSE06 single point (9 atoms, 3×3×3 k-mesh): 10 s on 16 vCPUs (AMD EPYC).", "HSE06 DFPT permittivity and Born charges with their ground state (9 atoms, 3×3×3 k-mesh, 600-point k-mesh for the field's response in a reduced basis, 864-point k-mesh for the sum of the electric susceptibility, 18-point k-mesh for the exact exchange in that response): 9.4 min on 32 vCPUs (AMD EPYC).", "Together these used 5.0 vCPU-hours."]}}